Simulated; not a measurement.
{"formula": "W2TeSe3", "space_group": "P3m1", "property": "band gap under pressure", "method": {"name": "r²SCAN+rVV10, from cells of slightly less and more volume with the shape and atoms relaxed, at 0 K", "program": "dft", "known_error": "In our tests of r²SCAN on nine mostly stiff crystals without moments, the gap's dE/d ln V was on average 1.0 eV from the measured one and its dE/dP 7 meV per GPa, though a soft crystal's error per GPa can be many times that."}, "notes": ["Its molecules, chains or layers are only weakly bound to one another, so the modulus, and any slope per GPa, is rough.", "The slopes leave out spin–orbit coupling, which can change them.", "The remaining notes are on the crystal's structure and ground state.", "Without spin–orbit coupling, a narrow gap in r²SCAN+rVV10 of a compound of Sb, Te, Hg or Tl can be too wide as well as too narrow."], "caution": "The crystal's structure or ground state is in some doubt; see the notes after the results.", "structure": {"cell": {"a": 3.356, "c": 13.418}, "sites": [["W", "1a", 0, 0, 0], ["W", "1b", "1/3", "2/3", 0.4844], ["Te", "1a", 0, 0, 0.6248], ["Se", "1a", 0, 0, 0.3627], ["Se", "1b", "1/3", "2/3", 0.1227], ["Se", "1b", "1/3", "2/3", 0.8774]], "relaxed_in": "r²SCAN+rVV10", "starting_structure": "a calculated one from the Alexandria database"}, "values": {"gap_slope_with_pressure_meV_per_GPa": null, "gap_slope_with_log_volume_eV": null, "least_direct_gap_slope_with_log_volume_eV": -1.36, "hydrostatic_bulk_modulus_GPa": 38.7}, "ground_state": {"method": "r²SCAN+rVV10", "program": "dft", "energy_above_hull_meV_per_atom": 32, "band_gap_eV": 0.96, "band_gap_with_spin_orbit_eV": 0.86, "magnetic_order": "none"}, "notes_on_the_results": {"notes": ["With 2% less and more volume (steps of 0.02 in ln V), and the shape and atoms relaxed, the pressure changes by +0.87 and −0.68 GPa, which is a bulk modulus of 38.7 GPa. Each 1% of volume changes a by 0.14% and c by 0.73%.", "The r²SCAN+rVV10 gap changes by −26 meV when squeezed and by +6 meV when stretched. Those make no single slope, as the bottom of the conduction bands moves to another k-point when squeezed. The squeezed side alone gives a dE/d ln V of 1.32 eV and the stretched side 0.32, and neither counts as a result.", "The least direct gap changes by +26 meV when squeezed and by −28 meV when stretched, so its dE/d ln V is −1.36 eV and its dE/dP is 35.2 meV per GPa.", "The remaining notes are on the crystal's structure and ground state.", "Learned potentials relaxed some other structures of this formula and put them higher, and DFT didn't calculate them, so one may still be lower."]}, "run_times": {"this_property": ["r²SCAN+rVV10 relaxation in a fixed cell, 7 runs (6 atoms, 363 k-points): from 6 s (1 step) to 13 s (4 steps) on 16 vCPUs (AMD EPYC), summing to 65 s.", "r²SCAN+rVV10 single point with band energies, 3 runs (6 atoms, bands at 52 k-points): from 11 s to 12 s (both of those: 225 k-points) on 4 vCPUs (AMD EPYC), summing to 34 s.", "Together these used 20 vCPU-minutes."]}}